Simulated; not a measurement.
{"step": "HCl* → Cl* + H*", "covered_by": "Cl*, 12 in the cell, or 8.6 a nm²", "face": "Al₃Ta(110)", "about": "Part of a network of reactions for the thermal atomic layer deposition of Al3Ta on itself. The slab was cut from the crystal at rev-vdW-DF2's lattice (a = 3.846, c = 8.550 Å), and is 8.1 Å thick, with its lowest 57% of atoms held and Al outermost. In rev-vdW-DF2 it had the lowest surface energy of 23 endings of 9 low-index faces that aren't polar, each in its smallest cell, at chemical potentials midway between those of the film's equilibria with its two neighbouring solids. In rev-vdW-DF2's tests of this slab with Cl, CO and an adatom, a finer k-mesh than the energies' moved an energy of adsorption by up to 0.01 eV (0.7%), a wider cell (where the site was the same) by 0.01 eV (0.6%), and more held layers by 0.04 eV (2.3%), where the percentages are of those energies' mean size.", "method": "Plane-wave PAW DFT in our DFT code. rev-vdW-DF2 made the structures and vibrations, from starts that learned potentials proposed, and r²SCAN+rVV10, optB88-vdW and RPBE are single points on those structures. optB88-vdW is close kin to rev-vdW-DF2, so their agreement shows little. RPBE has no dispersion, so it binds large fragments too weakly, to the slab and to each other. A star marks what is adsorbed. Energies are electronic, with no zero-point energy unless they say so. PET-MAD ran with D3 dispersion. The slab is Al66Ta18, with its lowest 48 atoms held, in a cell of 1.40 nm² by 25 Å, with a dipole correction. Its k-mesh is 2×2 shifted for structures and 3×3 for energies, which are extrapolated from a Gaussian smearing of 0.2 eV. Each energy had a search for lower electronic states. rev-vdW-DF2's also tested for a magnet, and the other methods have spin only where it found one. In a bond or a structure the slab's atoms are marked (s) and the layer's (l), and z is from the slab's highest atom under the layer alone. Atoms count as bonded within 1.22 times the sum of their covalent radii plus 0.1 Å, and hollows of different stacking aren't told apart. Wavenumbers are with the slab held still, so by the reduced mass the stretch of a bond to one of its atoms is too low, by up to about half where that atom is much the lighter. The layer is held still too, so the stretch of a heavy atom's bond to one of its light atoms can be several times too low. The layer's copies are spectators, and whatever the equation names is added to them. Every structure has that same count, which stay whole on the slab but are arranged anew, and its energy is taken against the layer alone, as its own search arranged it, which needn't be the lowest way. What is added can squeeze the spectators into the rest of a small cell, which can cost more than on a wide face at this coverage. Only a metal atom that is added, bare or in a complex, may bond to spectators, and not if one of its ligands is their like. Any other bond to one counts as another species, and so as another step. Whether such a layer would form, or last at a process's temperature, isn't tested here. Each reactant and product is at its lowest found, in a cell of its own with the whole layer.", "the_layer_alone_in_rev-vdW-DF2": {"copies_by_their_bonds": {"Cl to 2 Al": 7, "Cl to 2 Al and 1 Ta": 3, "Cl to 1 Al": 2}, "it_rebuilds_the_face": "It moves atoms of the slab by up to about 1.6 Å."}, "search": "The learned potential PET-MAD began 18 scans and 40 guesses with the bonds half made, tried tops in 96 further arrangements of the spectators, and refined the lowest. DFT tried 2 of its lowest paths, and a lower one may exist. Moves between sites, of the spectators too, are taken to be faster than the step.", "known_errors": ["Against 15 barriers of small molecules on Ru, Rh, Ir and NiAl, derived from measurements (three are those of functionals that match molecular beams, one of them RPBE), the mean absolute error was 0.41 eV (46% of the mean size) in rev-vdW-DF2, 0.50 (55%) in r²SCAN+rVV10, 0.35 (39%) in optB88-vdW and 0.16 (18%) in RPBE. On average rev-vdW-DF2 put the 7 from the gas 0.56 eV (77%) too low, the 5 splittings on the surface 0.29 eV (31%) too low and the 3 recombinations 0.28 eV (22%) too high. In rev-vdW-DF2, 29 differences between them of over 0.2 eV (0.87 on average) were 58% off, and 86% had the right sign. So rev-vdW-DF2 missed our pass mark (0.2 eV and 25%, with differences under 50% off and 85% right in sign). RPBE met it. Trends between faces are barely tested. No measured case had a halogen, a precursor or a large ligand, or was on Mo or a silicide.", "That check is of clean faces. Among spectators only two values were checked, water's binding among O on Ru and CO's barrier to burning among O on Rh (with 0.44 of a layer, against the measured 0.5), and the mean absolute error was 0.18 eV (20% of the mean size) in rev-vdW-DF2, 0.33 (37%) in r²SCAN+rVV10, 0.18 (21%) in optB88-vdW and 0.27 (30%) in RPBE. These are too few for a pass.", "A lower arrangement may exist. A fragment that is no step's reactant has seldom had such a start.", "Of 161 random states and tops on covered faces, a search twice as long from another seed found one lower by over 0.1 eV for 29 (18%), by 1.12 eV at most, and only a higher one for 25. It found one for 1 of the 2 that had none.", "In 14 random cases with no spin in the narrower cells, VASP's r²SCAN+rVV10 gave the saddles' heights over their two ends within 0.008 eV of this program's on average (1.0% of their mean size), and 0.04 eV at worst."], "outcome": "The top is a saddle that was converged on DFT's forces, with a negative curvature along its mode. DFT relaxations from its two sides gave the structures before and after it. Those could stop at 0.05 eV/Å, so either may be a shelf and no true minimum.", "top_above_the_reactants_eV": {"covered": {"rev-vdW-DF2": 0.73, "r²SCAN+rVV10": 0.77, "optB88-vdW": 0.81, "RPBE": 1.21, "range": "0.48 eV, 55% of their mean size (0.08 eV without RPBE)"}, "clean": {"rev-vdW-DF2": 0.15, "r²SCAN+rVV10": 0.16, "optB88-vdW": 0.18, "RPBE": 0.25}}, "top_above_the_free_molecule_eV": {"covered": {"r²SCAN+rVV10": 0.48, "optB88-vdW": 0.5, "RPBE": 1.23, "signs": "agree"}, "clean": {"rev-vdW-DF2": -0.13, "r²SCAN+rVV10": -0.12, "optB88-vdW": -0.12, "RPBE": 0.2}}, "top_above_the_products_eV": {"covered": {"rev-vdW-DF2": 1.92, "r²SCAN+rVV10": 2.06, "optB88-vdW": 1.99, "RPBE": 1.79, "range": "0.27 eV, 14% of their mean size (0.14 eV without RPBE)"}, "clean": {"rev-vdW-DF2": 1.43, "r²SCAN+rVV10": 1.48, "optB88-vdW": 1.52, "RPBE": 1.4}}, "reaction_energy_eV": {"covered": {"r²SCAN+rVV10": -1.29, "RPBE": -0.58, "signs": "agree"}, "clean": {"rev-vdW-DF2": -1.28, "r²SCAN+rVV10": -1.33, "optB88-vdW": -1.34, "RPBE": -1.14}}, "rise_of_the_top_from_the_clean_face_eV": {"r²SCAN+rVV10": 0.6, "optB88-vdW": 0.62, "RPBE": 1.03, "signs": "agree"}, "rates": {"about": "By transition-state theory, at kT/h over the highest in free energy of the top and the two sides, with no tunnelling, diffusion or count of equivalent paths. Where two fragments meet, a constant is per site, and is to be multiplied by both coverages. The adsorbate's atoms vibrate harmonically on a rigid slab, with imaginary modes and those under 50 cm⁻¹ raised to that, which understates the entropy of what is loosely bound. They leave out the layer's own vibrations and the entropy of its arrangements.", "°C": [200, 300, 400], "forward": {"rev-vdW-DF2_zero_point_change_to_the_top_eV": -0.1, "rev-vdW-DF2_prefactor_over_the_top_at_300_°C_per_s": "5.7e+11", "log10_rate_constant_per_s": {"rev-vdW-DF2": [5.0, 6.2, 7.0], "r²SCAN+rVV10": [4.6, 5.9, 6.7], "optB88-vdW": [4.1, 5.5, 6.4], "RPBE": [-0.1, 2.0, 3.5], "range": [5.1, 4.2, 3.5], "range_without_RPBE": [0.9, 0.7, 0.6]}}, "backward": {"rev-vdW-DF2_zero_point_change_to_the_top_eV": -0.09, "rev-vdW-DF2_prefactor_over_the_top_at_300_°C_per_s": "1.1e+13", "log10_rate_constant_per_s": {"rev-vdW-DF2": [-6.5, -3.0, -0.6], "r²SCAN+rVV10": [-8.0, -4.3, -1.7], "optB88-vdW": [-7.3, -3.7, -1.1], "RPBE": [-5.2, -1.9, 0.4], "range": [2.8, 2.4, 2.1], "range_without_RPBE": [1.5, 1.3, 1.1]}}, "from_the_gas": {"about": "Of an ideal gas that is trapped at every collision, and then either leaves or takes this step, on 15 sites a nm². It assumes a free way to where the path begins, which may be a ready hole in the layer, so the real chance may be orders of magnitude lower.", "collisions_per_site_and_s_at_10_Pa": [13000.0, 12000.0, 11000.0], "log10_chance_per_collision_if_the_way_in_is_free": {"rev-vdW-DF2": [-6.8, -6.0, -5.4], "r²SCAN+rVV10": [-7.0, -6.2, -5.5], "optB88-vdW": [-7.2, -6.3, -5.7], "RPBE": [-15.0, -12.8, -11.1], "range": [8.2, 6.8, 5.7], "range_without_RPBE": [0.4, 0.3, 0.3]}}}, "in_rev-vdW-DF2": {"apart": {"HCl*": "it lies clear of the slab", "Cl*": "Cl to 1 Al", "H*": "H to 2 Al and 1 Ta"}, "along_the_path": {"before": {"eV_against_the_top_on_the_structures_mesh": -0.67, "parting_Cl1–H2_Å": 1.3, "bonded": "it lies clear of the slab"}, "top": {"eV_against_the_top_on_the_structures_mesh": 0.0, "parting_Cl1–H2_Å": 1.49, "bonded": "Cl to 1 Al"}, "after": {"eV_against_the_top_on_the_structures_mesh": -1.82, "parting_Cl1–H2_Å": 3.16, "bonded": "Cl to 2 Al; H to 2 Al and 1 Ta"}}, "at_the_top": {"bonds_to_the_slab_Å": {"Cl1–Al(s)": [2.56]}, "own_bonds_Å": {"Cl1–H2": 1.49}, "bader_charge_e": -0.36, "bader_charges_e": {"Cl1": -0.47, "H2": 0.11}, "work_function_eV": {"the_layer_alone": 5.16, "with_it": 5.05}, "wavenumbers_cm-1": "449i 81 156 266 425 952", "to_the_nearest_spectators_Å": ["Cl1–Cl(l) 3.14", "Cl1–Cl(l) 3.15", "Cl1–Cl(l) 3.47"], "structure_Å": "Cl1 0.00 0.00 1.21; H2 0.76 0.62 0.10; Al(s) 0.68 -1.34 -0.87; Cl(l) -0.44 3.10 1.34; Cl(l) 2.01 -2.40 0.82; Cl(l) -2.94 -1.83 1.03"}}, "doubts": ["Some of these results are doubtful; see the notes after them."], "notes_on_the_results": {"doubts": ["HCl*, with the layer, moves an atom of the slab by about 1.56 Å, so it doesn't simply lie on the face as that was cut.", "Cl*, with the layer, moves an atom of the slab by about 1.52 Å, so it doesn't simply lie on the face as that was cut.", "In rev-vdW-DF2 1 of 5 starts of Cl* didn't stay as they were. The lowest of those moved an atom of the surface by 2.5 Å, 0.03 eV below the given state, which may be short-lived.", "H*, with the layer, moves an atom of the slab by about 1.34 Å, so it doesn't simply lie on the face as that was cut.", "The top, with the layer, moves an atom of the slab by about 1.54 Å, so it doesn't simply lie on the face as that was cut."]}, "run_times": ["a search for a fragment's layers with the learned potential PET-MAD (108 atoms): 2,797 s on 16 vCPUs (AMD EPYC).", "anneals by molecular dynamics, and relaxations with a learned potential, and not DFT (96 atoms): 98 s on one shared H100.", "relaxations with a learned potential, and not DFT (96 atoms): 2 s on one shared H100.", "rev-vdW-DF2 relaxation of a slab in our DFT code, 4 runs (96 atoms): 122 to 276 s each on 16 vCPUs (AMD EPYC).", "rev-vdW-DF2 single point on a slab in our DFT code, with a search for lower electronic states, 3 runs (96 to 98 atoms): 73 to 382 s each on 16 vCPUs (AMD EPYC, Intel Xeon).", "a search for a fragment's poses with the learned potential PET-MAD (86 atoms): 95 s on 16 vCPUs (AMD EPYC).", "a search for a step's saddles with the learned potential PET-MAD, 2 runs (86 to 98 atoms): 1,273 to 1,801 s each on 16 vCPUs (Intel Xeon).", "a search for a fragment's poses among spectators with the learned potential PET-MAD (98 atoms): 780 s on 16 vCPUs (Intel Xeon).", "rev-vdW-DF2 search for a saddle and its ends in our DFT code, with the learned potential PET-MAD choosing the steps (98 atoms): 944 s on 16 vCPUs (AMD EPYC).", "r²SCAN+rVV10 single point on a slab in our DFT code, with a search for lower electronic states, 2 runs (96 to 98 atoms): 197 to 321 s each on 16 vCPUs (AMD EPYC, Intel Xeon).", "optB88-vdW single point on a slab in our DFT code, with a search for lower electronic states, 2 runs (96 to 98 atoms): 90 to 129 s each on 16 vCPUs (AMD EPYC, Intel Xeon).", "RPBE single point on a slab in our DFT code, with a search for lower electronic states, 2 runs (96 to 98 atoms): 45 to 97 s each on 16 vCPUs (AMD EPYC, Intel Xeon).", "rev-vdW-DF2 force constants of an adsorbate by finite differences in our DFT code (98 atoms): 227 s on 16 vCPUs (AMD EPYC)."]}